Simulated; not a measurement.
{"material": "amorphous SiO₂/largely crystalline HfO₂ with an oxide layer of 75% Ti and 25% Te", "family": "dipole layers between amorphous silica and largely crystalline hafnia", "design": {"dopant": "Ti", "codopant": "Te", "share": 25}, "added_cations_1e14_per_cm2": {"Te": 1.81, "Ti": 5.44}, "method": "Learned potentials made this structure. NEP89 quenched the two films, and PET-MAD relaxed them, and then, with every mass set to 25 u, melted the middle of the stack at 5000 K, held it at 3200 K for 4.5 ps, cooled it to 1400 K in 9 ps and then to 100 K, and relaxed it. r²SCAN at 500 eV (PAW, Γ point, dipole correction) then relaxed it for up to 12 steps, towards 0.12 eV/Å. Atoms tagged 0 stayed where the potentials put them, and those tagged 2 moved as one body. The undoped stacks' and crystalline oxides' values were calculated beforehand in the DFT code, with the same PAW files. A threshold shift is the vacuum step of a blank, which is the same stack with a layer of HfO₂, less this stack's.", "check_against_measurements": "This method missed its check: for six elements, differences between mean shifts were 0.32 V off, where 0.25 was allowed and predicting no change gives 0.44. That supports a large change's direction, and not its size. The other quantities are unchecked. No measured shift was compared for Te. Measured with Ti alone, in other stacks: about +0.25 V for 1 nm of its oxide (Maeng et al., Applied Physics Letters 96, 082905, 2010).", "limits": "There is no silicon channel, gate metal or fixed charge, and the layer was put at the interface by hand. The potentials have no explicit long-range electrostatics. PET-MAD's energies favour large dipoles more than r²SCAN's do, so it probably exaggerates differences between layers. The slab's free faces can set its gap. The melt's height is fixed by an assumed volume for each oxide, which the added thickness mostly repeats.", "note": "This is one small glass. Its step scatters from glass to glass by 0.6 to 1.2 V, depending on the layer, so only the mean of many is a prediction. A state's shares are as the DFT code divides it among the atoms, and another division would give other shares.", "zero_of_the_shifts": "The blank only adds HfO₂ to HfO₂, which should shift nothing, yet its vacuum step lies 0.26 ± 0.05 V from that of the stack with no layer, for an unknown cause. So the zero of these shifts is unsure by about that much, and those from the blank were mostly more negative than the measured ones.", "threshold_shift_of_all_cells_V": {"mean": -0.373, "standard_error": 0.063, "cells": 126, "mean_from_the_stack_with_no_layer": -0.104}, "r2SCAN": {"vacuum_step_hafnia_less_silica_eV": -0.421, "slab_gap_eV": 2.687, "highest_filled_state_shares": {"Si": 0.0, "O": 0.93, "Hf": 0.04, "Ti": 0.0, "Te": 0.03}, "lowest_empty_state_shares": {"Si": 0.02, "O": 0.22, "Hf": 0.01, "Ti": 0.75, "Te": 0.01}, "threshold_shift_V": -1.721, "largest_force_left_eV_per_angstrom": 0.098, "dopants": {"Te": {"effective_coordination_number": 3.41, "oxygen_bond_angstrom": 1.925, "share_of_its_oxygens_on_Si": 0.14, "share_of_its_oxygens_on_Hf": 0.71}, "Ti": {"effective_coordination_number": 4.27, "oxygen_bond_angstrom": 1.857, "share_of_its_oxygens_on_Si": 0.4, "share_of_its_oxygens_on_Hf": 0.6}}, "Si_O_Si_bridges": 39, "oxygens_on_one_Si": 18, "O_O_bonds": 0}, "structure_from_the_learned_potentials": {"cell_angstrom": [10.5, 10.5, 29.0], "elements": "Si Si O O O Si O Si Si O O Si O O Si O O O O O O Si O O Si Si Si Si O O O Si O O O O Si O Si O O O O O Si O O O Si O O Si O Si O O Si O O O Si O Si O O O O O Si O Si O Hf O Hf O O O O O O O O O Hf Hf Hf Hf O O O O O O O Hf Hf Hf O O O O O Hf Hf O O O O Hf O Hf O O O Hf O Hf Hf O Hf O O Hf O O O O Hf Hf Hf O Hf O O O O O Hf O Hf O O O O Ti O O O O O O O O O Te Ti O O O Ti O Ti Ti O Ti Te O", "tags": "110100111011100001001011010000100110001000000011011111000101111100111011111111111121212121222112112221222221222212122122121212212121112121111222111111111111111111111111", "positions_angstrom": [[5.816, 2.656, 15.149], [5.708, 7.522, 9.439], [6.332, 1.3, 5.109], [6.056, 7.988, 20.176], [5.314, 8.679, 8.316], [4.929, 1.329, 5.962], [4.122, 2.204, 11.384], [8.164, 3.316, 10.394], [9.567, 9.724, 12.876], [9.841, 3.925, 6.836], [8.57, 4.532, 11.36], [9.071, 6.018, 11.729], [0.737, 3.113, 11.722], [1.359, 10.039, 5.355], [8.41, 9.022, 7.303], [3.289, 8.158, 5.536], [5.456, 6.79, 6.332], [9.264, 9.549, 11.295], [3.045, 9.826, 7.548], [9.927, 9.384, 6.874], [4.539, 6.489, 9.917], [8.284, 3.799, 7.297], [1.704, 1.189, 10.403], [3.005, 4.934, 14.009], [10.483, 0.13, 6.0], [1.166, 7.0, 10.682], [7.74, 1.018, 5.883], [6.879, 6.454, 7.026], [4.402, 2.863, 6.042], [0.426, 1.409, 6.871], [0.265, 0.409, 12.948], [3.821, 6.833, 6.315], [3.861, 0.31, 5.272], [9.296, 2.096, 10.463], [8.209, 9.836, 13.708], [8.003, 7.577, 6.698], [0.567, 2.962, 7.262], [3.082, 6.84, 7.793], [0.448, 2.318, 10.342], [7.867, 2.301, 6.87], [8.279, 9.181, 8.895], [9.19, 0.723, 5.129], [6.716, 6.516, 8.646], [3.444, 5.372, 5.688], [4.472, 10.071, 8.322], [1.948, 3.514, 6.688], [7.484, 7.561, 15.369], [4.141, 0.029, 9.873], [2.856, 9.693, 5.918], [5.134, 6.309, 15.336], [6.709, 2.809, 10.929], [3.398, 5.819, 8.983], [5.997, 8.406, 10.77], [8.793, 2.056, 15.487], [8.104, 3.951, 8.889], [0.556, 2.949, 8.88], [3.469, 4.04, 6.638], [0.028, 8.531, 13.486], [7.447, 10.14, 6.665], [0.182, 6.082, 11.569], [5.665, 2.226, 12.031], [5.448, 8.754, 13.487], [1.789, 4.434, 15.032], [2.052, 7.983, 11.63], [3.98, 4.497, 8.143], [5.157, 0.792, 7.496], [2.056, 5.862, 9.884], [8.447, 7.111, 10.671], [3.214, 0.921, 10.93], [7.414, 4.981, 6.602], [9.169, 8.455, 10.106], [0.193, 7.948, 9.719], [7.518, 6.552, 19.618], [2.369, 4.15, 16.472], [0.846, 0.922, 19.688], [7.885, 9.8, 18.395], [9.514, 2.372, 19.995], [9.253, 7.714, 20.354], [0.494, 4.452, 18.538], [9.187, 2.666, 13.988], [9.045, 5.159, 20.002], [0.37, 10.125, 17.987], [2.366, 9.525, 23.883], [5.72, 5.296, 20.093], [2.364, 2.841, 22.357], [2.379, 3.713, 18.412], [5.863, 8.089, 22.363], [1.952, 9.106, 13.332], [4.114, 6.686, 21.877], [7.433, 2.305, 18.484], [9.366, 9.521, 23.888], [7.614, 9.208, 22.07], [2.363, 1.464, 23.83], [9.644, 10.295, 20.092], [1.734, 1.739, 17.82], [4.116, 0.175, 23.454], [3.252, 0.901, 16.707], [7.888, 0.816, 19.796], [2.364, 6.715, 23.832], [0.614, 9.208, 22.067], [0.617, 6.687, 21.876], [0.565, 5.472, 14.931], [0.614, 3.958, 22.064], [5.864, 2.841, 22.357], [7.615, 0.174, 23.456], [2.362, 4.273, 23.884], [7.613, 6.688, 21.876], [4.126, 4.895, 18.257], [4.113, 1.437, 21.873], [7.615, 5.424, 23.456], [0.617, 1.436, 21.872], [9.365, 2.84, 22.357], [10.211, 8.307, 16.093], [5.866, 4.269, 23.886], [5.911, 0.099, 19.814], [4.114, 5.425, 23.458], [7.616, 1.436, 21.873], [9.477, 6.69, 15.01], [0.615, 5.424, 23.455], [9.365, 6.711, 23.83], [0.383, 6.065, 19.868], [4.115, 3.959, 22.069], [2.427, 5.416, 19.999], [9.365, 8.09, 22.361], [2.436, 10.414, 20.156], [4.118, 9.211, 22.066], [9.364, 1.46, 23.826], [7.193, 1.808, 15.383], [2.366, 8.091, 22.36], [4.106, 1.029, 19.819], [0.615, 0.175, 23.453], [5.9, 3.92, 16.194], [5.99, 9.16, 18.255], [8.658, 7.289, 18.085], [5.864, 9.519, 23.891], [4.52, 1.729, 15.448], [9.365, 4.271, 23.884], [4.18, 2.293, 18.124], [5.775, 3.59, 18.577], [7.319, 4.909, 18.16], [9.042, 3.692, 18.481], [5.866, 1.459, 23.824], [7.615, 3.959, 22.067], [5.862, 6.71, 23.832], [6.079, 7.106, 17.817], [6.708, 5.878, 16.422], [6.096, 9.684, 16.251], [3.3, 10.343, 12.21], [9.372, 2.959, 16.666], [0.793, 7.653, 18.866], [9.591, 0.638, 15.591], [5.562, 2.646, 20.293], [8.322, 5.35, 15.876], [1.454, 2.926, 14.428], [2.349, 2.559, 20.195], [4.196, 6.381, 13.76], [5.208, 9.57, 11.943], [5.733, 2.958, 13.484], [6.037, 0.627, 12.144], [2.962, 7.729, 14.289], [0.309, 9.958, 16.211], [2.01, 10.229, 15.35], [0.271, 2.282, 13.286], [6.843, 9.092, 14.792], [4.11, 10.165, 17.99], [9.676, 8.647, 18.749], [4.17, 6.321, 19.607], [8.682, 6.409, 13.214]]}, "structure_after_r2SCAN": {"cell_angstrom": [10.5, 10.5, 29.0], "elements": "Si Si O O O Si O Si Si O O Si O O Si O O O O O O Si O O Si Si Si Si O O O Si O O O O Si O Si O O O O O Si O O O Si O O Si O Si O O Si O O O Si O Si O O O O O Si O Si O Hf O Hf O O O O O O O O O Hf Hf Hf Hf O O O O O O O Hf Hf Hf O O O O O Hf Hf O O O O Hf O Hf O O O Hf O Hf Hf O Hf O O Hf O O O O Hf Hf Hf O Hf O O O O O Hf O Hf O O O O Ti O O O O O O O O O Te Ti O O O Ti O Ti Ti O Ti Te O", "tags": "110100111011100001001011010000100110001000000011011111000101111100111011111111111121212121222112112221222221222212122122121212212121112121111222111111111111111111111111", "positions_angstrom": [[5.595, 2.352, 14.928], [5.699, 7.515, 9.434], [6.332, 1.3, 5.109], [5.908, 7.496, 19.901], [5.314, 8.679, 8.316], [4.929, 1.329, 5.962], [4.074, 2.184, 11.26], [8.147, 3.328, 10.4], [9.51, 9.696, 12.818], [9.841, 3.925, 6.836], [8.513, 4.525, 11.402], [9.062, 5.999, 11.795], [0.765, 3.142, 11.661], [1.359, 10.039, 5.355], [8.41, 9.022, 7.303], [3.289, 8.158, 5.536], [5.456, 6.79, 6.332], [9.353, 9.474, 11.226], [3.045, 9.826, 7.548], [9.927, 9.384, 6.874], [4.523, 6.487, 9.91], [8.284, 3.799, 7.297], [1.66, 1.146, 10.354], [2.603, 4.781, 13.793], [10.483, 0.13, 6.0], [1.11, 6.918, 10.593], [7.74, 1.018, 5.883], [6.879, 6.454, 7.026], [4.402, 2.863, 6.042], [0.426, 1.409, 6.871], [0.125, 0.45, 12.807], [3.821, 6.833, 6.315], [3.861, 0.31, 5.272], [9.284, 2.111, 10.478], [8.084, 9.666, 13.534], [8.003, 7.577, 6.698], [0.567, 2.962, 7.262], [3.082, 6.84, 7.793], [0.439, 2.31, 10.326], [7.867, 2.301, 6.87], [8.279, 9.181, 8.895], [9.19, 0.723, 5.129], [6.716, 6.516, 8.646], [3.444, 5.372, 5.688], [4.472, 10.071, 8.322], [1.948, 3.514, 6.688], [7.238, 7.329, 15.261], [4.115, -0.01, 9.858], [2.856, 9.693, 5.918], [4.844, 5.934, 15.093], [6.67, 2.799, 10.85], [3.391, 5.808, 8.975], [6.006, 8.392, 10.75], [8.581, 1.902, 15.231], [8.104, 3.951, 8.889], [0.556, 2.949, 8.88], [3.469, 4.04, 6.638], [0.032, 8.639, 13.56], [7.447, 10.14, 6.665], [0.161, 6.022, 11.526], [5.608, 2.185, 11.907], [5.294, 8.673, 13.401], [1.556, 4.262, 14.981], [1.992, 7.939, 11.492], [3.98, 4.497, 8.143], [5.157, 0.792, 7.496], [2.032, 5.781, 9.835], [8.412, 7.084, 10.732], [3.162, 0.887, 10.886], [7.414, 4.981, 6.602], [9.15, 8.375, 10.074], [0.122, 7.805, 9.594], [7.408, 6.086, 19.298], [2.326, 3.98, 16.32], [0.734, 0.486, 19.407], [7.756, 9.153, 18.158], [9.397, 1.848, 19.747], [9.103, 7.236, 19.947], [0.344, 3.995, 18.314], [8.914, 2.535, 13.741], [8.887, 4.673, 19.791], [0.267, 9.828, 17.656], [2.225, 9.015, 23.572], [5.634, 4.852, 19.865], [2.222, 2.331, 22.046], [2.246, 3.321, 18.186], [5.722, 7.58, 22.052], [1.942, 9.011, 13.23], [3.973, 6.176, 21.566], [7.335, 1.792, 18.248], [9.224, 9.011, 23.577], [7.472, 8.698, 21.759], [2.222, 0.955, 23.519], [9.573, 9.774, 19.734], [1.635, 1.39, 17.504], [3.975, -0.334, 23.144], [3.169, 0.525, 16.466], [7.797, 0.265, 19.52], [2.223, 6.205, 23.522], [0.473, 8.698, 21.756], [0.476, 6.178, 21.565], [0.326, 5.283, 15.095], [0.473, 3.448, 21.754], [5.723, 2.332, 22.046], [7.474, -0.336, 23.145], [2.22, 3.763, 23.573], [7.471, 6.178, 21.566], [4.036, 4.416, 18.109], [3.972, 0.927, 21.562], [7.473, 4.915, 23.145], [0.475, 0.926, 21.561], [9.223, 2.331, 22.046], [9.809, 8.166, 16.101], [5.724, 3.76, 23.576], [5.797, -0.383, 19.522], [3.972, 4.915, 23.147], [7.474, 0.927, 21.562], [9.158, 6.355, 15.286], [0.474, 4.914, 23.144], [9.223, 6.202, 23.519], [0.175, 5.684, 19.508], [3.973, 3.449, 21.758], [2.25, 5.022, 19.714], [9.223, 7.581, 22.05], [2.297, 9.953, 19.861], [3.976, 8.701, 21.755], [9.223, 0.951, 23.515], [6.998, 1.556, 15.157], [2.224, 7.581, 22.049], [3.977, 0.547, 19.531], [0.474, -0.334, 23.142], [5.564, 3.522, 16.061], [5.816, 8.709, 18.002], [8.875, 6.474, 17.657], [5.722, 9.009, 23.58], [4.336, 1.358, 15.089], [9.224, 3.761, 23.574], [4.087, 1.835, 17.846], [5.663, 3.114, 18.348], [7.186, 4.426, 17.892], [8.898, 3.234, 18.312], [5.724, 0.949, 23.514], [7.474, 3.449, 21.756], [5.72, 6.2, 23.521], [6.033, 6.671, 17.583], [6.332, 5.372, 16.181], [5.963, 9.506, 16.097], [3.255, 10.313, 12.152], [9.149, 2.825, 16.391], [0.757, 7.34, 18.611], [9.439, 0.509, 15.371], [5.42, 2.14, 20.016], [7.786, 4.892, 15.372], [1.157, 2.763, 14.425], [2.235, 2.087, 19.907], [3.898, 6.105, 13.539], [5.161, 9.541, 11.893], [5.587, 2.916, 13.356], [5.995, 0.604, 12.074], [2.833, 7.525, 14.156], [0.119, 9.749, 15.889], [1.893, 9.97, 15.142], [0.07, 2.269, 13.132], [6.75, 8.887, 14.666], [3.933, 9.712, 17.738], [9.669, 8.208, 18.285], [4.05, 5.86, 19.412], [8.794, 6.391, 13.301]]}, "run_times": ["melt and quench of 2 cells with the learned potential PET-MAD, 64 runs (168 atoms): 2,744 to 5,994 s each on 4 vCPUs (AMD EPYC, Intel Xeon).", "r²SCAN relaxation, 128 runs (168 atoms): 97 to 1,153 s each on 16 vCPUs (AMD EPYC, Intel Xeon).", "HSE06 single point, 4 runs (168 atoms): 422 to 689 s each on 16 vCPUs (AMD EPYC, Intel Xeon)."]}